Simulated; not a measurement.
{"formula": "CaLaMn2O6", "space_group": "Pmn2_1", "property": "plasma frequency and Fermi velocity", "method": {"name": "r²SCAN+U (U = 1.7 eV on Mn)", "program": "The DFT code and BoltzTraP2 26.3.1", "known_error": "In our tests on 28 metals, its plasma frequencies missed the measured ones by 13% in the median and were mostly too high, most of all in the magnets Fe and FeSn, at 1.7 and 2.6 times the measured."}, "notes": ["BoltzTraP2 interpolated the bands from 1053 irreducible k-points. The sums over the Fermi surface are at 300 K, without spin–orbit coupling. The plasma frequency is Drude's, unscreened. All electrons are taken to have one mean free path λ, which isn't calculated. Correlations that make electrons heavier are left out.", "These figures depend on the U, and this method can leave a real Mott insulator metallic.", "These are the figures of the magnetic order that is given, and can change much with that order.", "The remaining notes are on the crystal's structure and ground state.", "r²SCAN+U can choose the wrong magnetic order, or give one to a crystal that really has none."], "caution": "The crystal's structure or ground state is in some doubt; see the notes after the results.", "structure": {"cell": {"a": 7.64, "b": 5.427, "c": 5.423}, "sites": [["Ca", "2a", 0, 0.216, 0], ["La", "2a", 0, 0.729, 0.4889], ["Mn", "4b", 0.2495, 0.2507, 0.4926], ["O", "2a", 0, 0.2586, 0.563], ["O", "2a", 0, 0.7632, 0.9339], ["O", "4b", 0.2131, 0.4682, 0.211], ["O", "4b", 0.2188, 0.9743, 0.2678]], "relaxed_in": "r²SCAN+U (U = 1.7 eV on Mn)", "starting_structure": "a calculated one from the Alexandria database"}, "values": {"plasma_frequency_eV": 2.98, "rms_fermi_velocity_1e5_m_per_s": 5.31, "resistivity_times_mean_free_path_1e-16_ohm_m2": 31.1, "lowest_plasma_frequency_eV": 2.88, "highest_plasma_frequency_eV": 3.04, "resistivity_times_mean_free_path_along_best_axis_1e-16_ohm_m2": 30.2, "resistivity_times_mean_free_path_along_worst_axis_1e-16_ohm_m2": 32.4, "spin_polarisation_of_current_percent": 100}, "ground_state": {"method": "r²SCAN+U", "program": "dft", "energy_above_hull_meV_per_atom": 0, "magnetic_order": "ferromagnetic"}, "notes_on_the_results": {"notes": ["The plasma frequency is 3.04 eV along b, 3.01 along c and 2.88 along a, with a root mean square of 2.98.", "The resistivity times λ is 30.2 × 10⁻¹⁶ Ω m² along b, 30.8 along c and 32.4 along a, with a harmonic mean of 31.1.", "The mean plasma frequency is 2.98 eV for the majority spin and 0.00 eV for the minority spin, which add in squares. In these sums the two spins have 0.14 and 0.00 states per eV and atom. With one relaxation time, the current's spin polarisation is 100%, in favour of the majority spin.", "The remaining notes are on the crystal's structure and ground state.", "The crystal comes out as a metal with its U, which suits insulators: a U favours moments, and an order of charges or orbitals that would open a gap can be missed."]}, "run_times": {"this_property": ["r²SCAN+U single point with band energies, 8 runs (20 atoms, 400 k-points, spin-polarised): from 61 s (bands at 415 k-points) to 2.8 min (bands at 320 k-points) on 16 vCPUs (AMD EPYC), summing to 16 min.", "BoltzTraP2, band interpolation and Boltzmann transport, 4 runs (20 atoms, 4 bands): from 3 s (72 irreducible k-points) to 6 s (1,053 irreducible k-points) on 4 vCPUs (AMD EPYC), summing to 17 s.", "Together these used 4.2 vCPU-hours."]}}